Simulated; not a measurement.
{"subject": "A step of wet etching: the Si–H bond of SiH₃–H, attacked in water by H₂O₂ with F⁻, as an oxidant, with 3 further water molecules", "context": "The molecule can be a dissolved product of etching. The etchant is met in buffered HF with H₂O₂. Clusters and etchants are crossed systematically, so this needn't be a workable etch, and one step's rate isn't a film's etch rate.", "cluster_smiles": "[SiH3:1][H:2]", "etchant_smiles": "[OH:3][OH:4].[F-]", "numbered_atoms": "1 is the centre, 2 leaves it, and 3 or an atom like it attacks, and parts from 4. Protons on N, O, S and halogens are free to move, so the names are of the starting forms.", "total_charge": -1, "method": {"search": "A learned potential (OrbMol-v2), with a correction for the solvent that we fitted to DFT, searched at random for the complexes, intermediates and saddles, with protons passing directly or by way of the other molecules. It kept only paths on which the named etchant breaks the named bond, though a water may bind the centre too, and which leave the cluster's other bonds whole. So an attack by another of the molecules, on another bond or on a capping group may be faster. Most of that search ran on a quicker network that we taught to copy the potential, which then refined the lowest. All structures are closed shells, so no path by way of radicals, or of the solid's own electrons and holes, was searched.", "structures_and_vibrations": "B3LYP-D4 in PySCF, in a C-PCM continuum of water with SMD's radii (but at least 2 Å for metals), then converged the lowest candidates, followed each saddle downhill to both its ends by relaxations in short steps, and gave the vibrations, by differences of its forces. Its basis is def2-SVP on H to F, and def2-TZVP on heavier atoms without the main groups' f functions, with diffuse functions on N, chalcogens and halogens. Every structure, vibration and energy here is from DFT or beyond. ", "energies": "Final energies are single points by PySCF, in the def2-TZVPD basis with density fitting, in SMD's continuum of water at 25 °C, with SMD18's radii for Br and I and at least 2 Å for each metal. Elements past Kr have def2's scalar-relativistic core potentials, and there is no other relativity, no spin–orbit coupling and no counterpoise correction. The second continuum is C-PCM, with 1.2 times the van der Waals radii (1.32 Å for H, and at least 2.4 Å for metals) and no surface tensions. The values in a vacuum are on the same structures. There most ions with two or more negative charges don't bind their last electrons, which only the basis holds in. CCSD(T) is a composite estimate of its basis limit in a vacuum, with ωB97M-V's solvation energy added: Hartree–Fock in quadruple zeta, MP2's correlation extrapolated from triple and quadruple zeta (both by PySCF), and Psi4's DLPNO-CCSD(T) less its local MP2 in triple zeta, with its normal cut-offs, but for a tight one on pairs and looser ones on triples. The bases are jun-cc-pV(n+d)Z for H, B to F and Al to Cl, cc-pwCVnZ for the d block, and aug-cc-pwCVnZ less its highest diffuse shell for the heavier p block, with core potentials from Cu on. The d block's outer cores and the heavier p block's d shells are correlated, and other cores are frozen. On 14 small reactions of ours, the local approximation was 0.014 eV (0.6% of their mean size) from canonical CCSD(T) on average, and at most 0.04 eV (3%), and bound every complex a little too weakly.", "charges_and_bond_orders": "Charges, Wiberg's bond orders (both in intrinsic atomic orbitals) and frontier levels are ωB97M-V's in SMD. Atoms are numbered by their lines in that point's own structure, and angles are in degrees.", "free_energies": "A free energy adds to each method's energy the zero-point and thermal terms of a rigid rotor and harmonic oscillator, with Grimme's free-rotor entropy for soft modes, at 1 mol/L. Each state is the lowest arrangement that was found for it, with no symmetry number or entropy of conformers, so values are for one bond. Changes of conformer and of hydrogen bonds, the moves of protons away from an intermediate's centre or within the reactants' and products' complexes, and a metal's uptake of water are all taken to be fast.", "barriers_and_rates": "The barrier is the largest rise in free energy along the path, from the separate reactants, their complex, or any intermediate that is reached before that rise's top. B3LYP-D4, with estimated thermal terms, judges which minima off the path are so reached. But where such a minimum seemed deep enough to raise the barrier, and its way in lay within about 30 kJ/mol of that top, ωB97M-V at 25 °C settles it for all methods. Every method's barrier is along the path that is lowest by ωB97M-V, which needn't be its own lowest. Rates are Eyring's, with no tunnelling or recrossing. The continuum is that of pure water at 25 °C at every temperature, which is a rough stand-in for a hot or concentrated bath, and its own entropy is counted in the energy. Bringing molecules together costs a gas's entropy here, so a barrier from the separate reactants probably grows too fast with temperature, by roughly 15 kJ/mol in 100 K, and these rates give no reliable activation energy."}, "known_errors": "These calculations missed their check against measurements, in every method. On 31 measured rates of molecules in water, ωB97M-V's barriers are 13 kJ/mol (17%) off on average, which is over a hundredfold in rate. It orders 49 of 53 clearly different pairs of molecules' rates rightly, but its differences are about as far off as the measured ones are large. Against 19 etch rates of Si, Ge and their compounds, each taken as one site's barrier, it's 27 kJ/mol (30%) off, and orders only 16 of 21 clear pairs rightly, so it doesn't predict selectivities. Its 22 activation energies are 30 kJ/mol (51%) too low on average. No molecule tested an oxidation, fluoride's attack on Si, or any bond of Si or Ge but Si–O, and nothing tested HfO₂, ZrO₂, a low-k film or any III–V compound but AlN. For Si–Si and Si–H bonds, ωB97M-V's barriers are 4 kJ/mol (5%) off on average against five etch rates of silicon, in baths with no oxidant. In our oxidations by peroxides, ωB97M-V is on average 14 kJ/mol (about 12% of the barrier) above CCSD(T) at 100 highest saddles whose O–O is over 1.7 Å, by up to 49, but on average level with it at 292 shorter ones. So a barrier with a long O–O is probably too high, and its choice between two mechanisms with unlike O–O lengths is unreliable. The products' complex is the lowest oxidised form that was found, which may lie further steps beyond the last saddle. In our own tests, three new searches in place of the one, with an earlier and less thorough way of following them up, moved 102 barriers by 4 kJ/mol (6%) on average, 13 of them by over 10, and by at most 26. Converging and vibrating the structures again in a triple-zeta basis on every atom moved 21 smaller cases' barriers by 1.2 kJ/mol (1.4%) on average, and by at most 4. The forces leave out the grid's response. Adding it, on a finer grid, moved 34 structures' free energies by 0.3 kJ/mol on average (0.4% of a typical barrier), and by at most 3.", "separate_reactants": {"about": "The zero of every level is the cluster alone at 1 mol/L, and the etchant together with its waters at 1 mol/L, each in the continuum. That leaves out the coming together of F⁻ and H₂O₂ from a dilute bath, whose free energy is −6 kJ/mol by ωB97M-V at 1 mol/L, from three waters round each. The etchant's waters are arranged as in a further search, for forms with fewer hydrogen bonds, whose softer vibrations lower the free energy. ", "cluster": {"centre": "Si1", "centre's_charge": 0.59, "centre's_neighbours": [{"atoms": "Si1–H2", "group": "H, which leaves", "length_ang": 1.484, "bond_order": 0.97, "charge": -0.15}, {"atoms": "Si1–H3", "group": "H", "length_ang": 1.484, "bond_order": 0.97, "charge": -0.15, "angle_from_the_leaving_atom": 109}, {"atoms": "Si1–H4", "group": "H", "length_ang": 1.484, "bond_order": 0.97, "charge": -0.15, "angle_from_the_leaving_atom": 109}, {"atoms": "Si1–H5", "group": "H", "length_ang": 1.484, "bond_order": 0.97, "charge": -0.15, "angle_from_the_leaving_atom": 109}], "highest_filled_eV": -12.002, "lowest_empty_eV": 1.336}, "etchant_with_its_waters": {"molecules": "H₂O₂ + F⁻ + 3 H₂O", "highest_filled_eV": -10.671, "imaginary_modes_counted_as_real_per_cm": ["10i"]}}, "mechanism": "oxidation in several steps", "lowest_path_found": [{"point": "the reactants' complex", "molecules": "H₂O₂ + SiH₄ + F⁻ + 3 H₂O", "free_energy_at_25_C_kJ_per_mol": {"ωB97M-V": 36.1, "PBE0-D3(BJ)": 32.7, "r²SCAN-D4": 31.9, "LC-ωPBE-D3(BJ)": 37.7, "CCSD(T)": 38.3, "ωB97M-V in C-PCM": 35.2}, "energy_without_thermal_terms_by_ωB97M-V_kJ_per_mol": -19.9, "centre": "Si1", "centre's_charge": 0.57, "centre's_neighbours": [{"atoms": "Si1–H2", "group": "H, which leaves", "length_ang": 1.484, "bond_order": 0.96, "charge": -0.15}, {"atoms": "Si1–H9", "group": "H", "length_ang": 1.482, "bond_order": 0.96, "charge": -0.15, "angle_from_the_leaving_atom": 110}, {"atoms": "Si1–H10", "group": "H", "length_ang": 1.483, "bond_order": 0.96, "charge": -0.14, "angle_from_the_leaving_atom": 110}, {"atoms": "Si1–H11", "group": "H", "length_ang": 1.485, "bond_order": 0.96, "charge": -0.14, "angle_from_the_leaving_atom": 109}]}, {"point": "saddle 1", "what": "Between the two ends of its descents, Si1–O4 forms, H13 moves from O4 to O7 and H16 moves from O7 to F5.", "unstable_mode_per_cm": "181i", "that_mode_mostly_changes": ["O4–H13", "O7–H16", "F5–H16", "Si1–O4"], "free_energy_at_25_C_kJ_per_mol": {"ωB97M-V": 90.7, "PBE0-D3(BJ)": 82.7, "r²SCAN-D4": 73.5, "LC-ωPBE-D3(BJ)": 94.8, "CCSD(T)": 99.3, "ωB97M-V in C-PCM": 80.2}, "energy_without_thermal_terms_by_ωB97M-V_kJ_per_mol": 30.2, "centre": "Si1", "centre's_charge": 0.62, "centre's_neighbours": [{"atoms": "Si1–H2", "group": "H, which leaves", "length_ang": 1.487, "bond_order": 0.93, "charge": -0.18}, {"atoms": "Si1–O4", "group": "O(O)", "length_ang": 2.233, "bond_order": 0.19, "charge": -0.49, "hydrogen_bonds_accepted": 2, "angle_from_the_leaving_atom": 76}, {"atoms": "Si1–H9", "group": "H", "length_ang": 1.485, "bond_order": 0.94, "charge": -0.17, "angle_from_the_leaving_atom": 118}, {"atoms": "Si1–H10", "group": "H", "length_ang": 1.485, "bond_order": 0.94, "charge": -0.17, "angle_from_the_leaving_atom": 118}, {"atoms": "Si1–H11", "group": "H", "length_ang": 1.526, "bond_order": 0.86, "charge": -0.24, "angle_from_the_leaving_atom": 100}], "other_changing_bonds": [{"atoms": "O4–H13", "length_ang": 1.396, "bond_order": 0.28}, {"atoms": "F5–H16", "length_ang": 1.101, "bond_order": 0.45}, {"atoms": "O7–H13", "length_ang": 1.079, "bond_order": 0.57}, {"atoms": "O7–H16", "length_ang": 1.257, "bond_order": 0.38}]}, {"point": "intermediate 1", "what": "an adduct", "molecules": "SiH₅O₂⁻ + HF + 3 H₂O", "free_energy_at_25_C_kJ_per_mol": {"ωB97M-V": 90.2, "PBE0-D3(BJ)": 83.8, "r²SCAN-D4": 75.5, "LC-ωPBE-D3(BJ)": 96.6, "CCSD(T)": 96.6, "ωB97M-V in C-PCM": 79.4}, "energy_without_thermal_terms_by_ωB97M-V_kJ_per_mol": 24.3, "centre": "Si1", "centre's_charge": 0.64, "centre's_neighbours": [{"atoms": "Si1–H2", "group": "H, which leaves", "length_ang": 1.496, "bond_order": 0.9, "charge": -0.19}, {"atoms": "Si1–O4", "group": "O(O)", "length_ang": 2.041, "bond_order": 0.27, "charge": -0.51, "hydrogen_bonds_accepted": 2, "angle_from_the_leaving_atom": 79}, {"atoms": "Si1–H9", "group": "H", "length_ang": 1.492, "bond_order": 0.92, "charge": -0.19, "angle_from_the_leaving_atom": 120}, {"atoms": "Si1–H10", "group": "H", "length_ang": 1.492, "bond_order": 0.92, "charge": -0.19, "angle_from_the_leaving_atom": 120}, {"atoms": "Si1–H11", "group": "H", "length_ang": 1.545, "bond_order": 0.82, "charge": -0.27, "angle_from_the_leaving_atom": 96}]}, {"point": "saddle 2", "what": "Between the two ends of its descents, H2–O4 forms, Si1–H2 breaks, O3–O4 breaks and H12 moves from F5 to O3.", "unstable_mode_per_cm": "710i", "that_mode_mostly_changes": ["H2–O4", "O3–H12", "F5–H12", "O3–O4"], "free_energy_at_25_C_kJ_per_mol": {"ωB97M-V": 140.5, "PBE0-D3(BJ)": 121.0, "r²SCAN-D4": 89.1, "LC-ωPBE-D3(BJ)": 161.0, "CCSD(T)": 136.4, "ωB97M-V in C-PCM": 128.5}, "energy_without_thermal_terms_by_ωB97M-V_kJ_per_mol": 82.7, "centre": "Si1", "centre's_charge": 0.77, "centre's_neighbours": [{"atoms": "Si1–H2", "group": "H, which leaves", "length_ang": 1.607, "bond_order": 0.58, "charge": -0.21}, {"atoms": "Si1–O4", "group": "O(O)", "length_ang": 1.768, "bond_order": 0.54, "charge": -0.56, "hydrogen_bonds_accepted": 1, "angle_from_the_leaving_atom": 64}, {"atoms": "Si1–H9", "group": "H", "length_ang": 1.505, "bond_order": 0.88, "charge": -0.21, "angle_from_the_leaving_atom": 95}, {"atoms": "Si1–H10", "group": "H", "length_ang": 1.508, "bond_order": 0.88, "charge": -0.21, "angle_from_the_leaving_atom": 94}, {"atoms": "Si1–H11", "group": "H", "length_ang": 1.518, "bond_order": 0.81, "charge": -0.26, "angle_from_the_leaving_atom": 157}], "other_changing_bonds": [{"atoms": "H2–O4", "length_ang": 1.795, "bond_order": 0.18}, {"atoms": "O3–O4", "length_ang": 1.638, "bond_order": 0.77}, {"atoms": "O3–H12", "length_ang": 1.242, "bond_order": 0.39}, {"atoms": "F5–H12", "length_ang": 1.112, "bond_order": 0.44}]}, {"point": "the products' complex", "molecules": "SiH₄O + F⁻ + 4 H₂O", "free_energy_at_25_C_kJ_per_mol": {"ωB97M-V": -387.2, "PBE0-D3(BJ)": -386.6, "r²SCAN-D4": -390.4, "LC-ωPBE-D3(BJ)": -384.5, "CCSD(T)": -396.3, "ωB97M-V in C-PCM": -391.9}, "energy_without_thermal_terms_by_ωB97M-V_kJ_per_mol": -459.9, "centre": "Si1", "centre's_charge": 1.03, "centre's_neighbours": [{"atoms": "Si1–H2", "group": "H(O), which leaves", "length_ang": 3.786, "bond_order": 0, "charge": 0.4}, {"atoms": "Si1–O6", "group": "OH", "length_ang": 1.649, "bond_order": 0.78, "charge": -0.93, "hydrogen_bonds_accepted": 1}, {"atoms": "Si1–H9", "group": "H", "length_ang": 1.482, "bond_order": 0.93, "charge": -0.17}, {"atoms": "Si1–H10", "group": "H", "length_ang": 1.487, "bond_order": 0.9, "charge": -0.19}, {"atoms": "Si1–H11", "group": "H", "length_ang": 1.486, "bond_order": 0.9, "charge": -0.2}]}], "barrier": {"at_25_C_kJ_per_mol": {"ωB97M-V": 140.5, "PBE0-D3(BJ)": 121.0, "r²SCAN-D4": 89.1, "LC-ωPBE-D3(BJ)": 161.0, "CCSD(T)": 136.4, "ωB97M-V in C-PCM": 128.5}, "range_over_the_methods_kJ_per_mol": 71.9, "that_range_as_percent_of_ωB97M-V's_barrier": 51, "by_ωB97M-V_it_runs": "from the separate reactants to saddle 2", "its_parts_by_ωB97M-V_kJ_per_mol": {"energy_in_a_vacuum": 39.8, "the_continuum": 42.9, "zero_point_energy": 2.9, "thermal_enthalpy": -8.7, "minus_T_times_entropy": 63.5}, "the_same_rise_by_the_structures'_B3LYP-D4_kJ_per_mol": 132.6}, "rates": [{"celsius": 25, "barrier_by_ωB97M-V_kJ_per_mol": 140.5, "log10_of_the_rate_per_second_with_1_mol_per_L_of_etchant_with_its_parts_together": {"ωB97M-V": -11.8, "PBE0-D3(BJ)": -8.4, "r²SCAN-D4": -2.8, "LC-ωPBE-D3(BJ)": -15.4, "CCSD(T)": -11.1, "ωB97M-V in C-PCM": -9.7}}, {"celsius": 80, "barrier_by_ωB97M-V_kJ_per_mol": 151.4, "log10_of_the_rate_per_second_with_1_mol_per_L_of_etchant_with_its_parts_together": {"ωB97M-V": -9.5, "PBE0-D3(BJ)": -6.6, "r²SCAN-D4": -1.9, "LC-ωPBE-D3(BJ)": -12.6, "CCSD(T)": -8.9, "ωB97M-V in C-PCM": -7.8}}], "another_path": {"mechanism": "oxidation in several steps", "points": ["the reactants' complex", {"point": "saddle 3", "what": "Between the two ends of its descents, Si1–F5 forms.", "unstable_mode_per_cm": "92i", "that_mode_mostly_changes": ["Si1–F5"], "free_energy_at_25_C_kJ_per_mol": {"ωB97M-V": 71.8, "PBE0-D3(BJ)": 71.7, "r²SCAN-D4": 69.1, "LC-ωPBE-D3(BJ)": 78.1, "CCSD(T)": 80.6, "ωB97M-V in C-PCM": 66.5}, "energy_without_thermal_terms_by_ωB97M-V_kJ_per_mol": 5.6, "centre": "Si1", "centre's_charge": 0.64, "centre's_neighbours": [{"atoms": "Si1–H2", "group": "H, which leaves", "length_ang": 1.525, "bond_order": 0.86, "charge": -0.25}, {"atoms": "Si1–F5", "group": "F", "length_ang": 2.208, "bond_order": 0.16, "charge": -0.73, "hydrogen_bonds_accepted": 1, "angle_from_the_leaving_atom": 180}, {"atoms": "Si1–H9", "group": "H", "length_ang": 1.483, "bond_order": 0.94, "charge": -0.18, "angle_from_the_leaving_atom": 99}, {"atoms": "Si1–H10", "group": "H", "length_ang": 1.484, "bond_order": 0.94, "charge": -0.17, "angle_from_the_leaving_atom": 100}, {"atoms": "Si1–H11", "group": "H", "length_ang": 1.481, "bond_order": 0.94, "charge": -0.17, "angle_from_the_leaving_atom": 100}]}, {"point": "intermediate 2", "what": "an adduct", "molecules": "SiH₄F⁻ + H₂O₂ + 3 H₂O", "free_energy_at_25_C_kJ_per_mol": {"ωB97M-V": 66.9, "PBE0-D3(BJ)": 66.2, "r²SCAN-D4": 64.1, "LC-ωPBE-D3(BJ)": 74.2, "CCSD(T)": 74.8, "ωB97M-V in C-PCM": 60.9}, "energy_without_thermal_terms_by_ωB97M-V_kJ_per_mol": -0.9, "centre": "Si1", "centre's_charge": 0.68, "centre's_neighbours": [{"atoms": "Si1–H2", "group": "H, which leaves", "length_ang": 1.547, "bond_order": 0.83, "charge": -0.28}, {"atoms": "Si1–F5", "group": "F", "length_ang": 1.974, "bond_order": 0.24, "charge": -0.7, "hydrogen_bonds_accepted": 1, "angle_from_the_leaving_atom": 180}, {"atoms": "Si1–H9", "group": "H", "length_ang": 1.493, "bond_order": 0.91, "charge": -0.2, "angle_from_the_leaving_atom": 95}, {"atoms": "Si1–H10", "group": "H", "length_ang": 1.491, "bond_order": 0.92, "charge": -0.19, "angle_from_the_leaving_atom": 96}, {"atoms": "Si1–H11", "group": "H", "length_ang": 1.489, "bond_order": 0.92, "charge": -0.19, "angle_from_the_leaving_atom": 96}]}, {"point": "saddle 4", "what": "Between the two ends of its descents, Si1–O4 forms, H2–O3 forms, Si1–H2 breaks and O3–O4 breaks.", "unstable_mode_per_cm": "781i", "that_mode_mostly_changes": ["Si1–H2", "O3–O4"], "free_energy_at_25_C_kJ_per_mol": {"ωB97M-V": 151.6, "PBE0-D3(BJ)": 128.6, "r²SCAN-D4": 94.2, "LC-ωPBE-D3(BJ)": 175.2, "CCSD(T)": 140.0, "ωB97M-V in C-PCM": 146.2}, "energy_without_thermal_terms_by_ωB97M-V_kJ_per_mol": 94.1, "centre": "Si1", "centre's_charge": 0.79, "centre's_neighbours": [{"atoms": "Si1–H2", "group": "H, which leaves", "length_ang": 1.65, "bond_order": 0.6, "charge": -0.21}, {"atoms": "Si1–O4", "group": "OH(O)", "length_ang": 3.268, "bond_order": 0.04, "charge": -0.43, "hydrogen_bonds_accepted": 1, "angle_from_the_leaving_atom": 8}, {"atoms": "Si1–F5", "group": "F", "length_ang": 1.762, "bond_order": 0.38, "charge": -0.71, "hydrogen_bonds_accepted": 0, "angle_from_the_leaving_atom": 180}, {"atoms": "Si1–H9", "group": "H", "length_ang": 1.495, "bond_order": 0.89, "charge": -0.21, "angle_from_the_leaving_atom": 88}, {"atoms": "Si1–H10", "group": "H", "length_ang": 1.496, "bond_order": 0.89, "charge": -0.21, "angle_from_the_leaving_atom": 89}, {"atoms": "Si1–H11", "group": "H", "length_ang": 1.497, "bond_order": 0.89, "charge": -0.21, "angle_from_the_leaving_atom": 88}], "other_changing_bonds": [{"atoms": "O3–O4", "length_ang": 1.694, "bond_order": 0.76}]}, "the products' complex"], "barrier_at_25_C_kJ_per_mol": {"ωB97M-V": 151.6, "PBE0-D3(BJ)": 128.6, "r²SCAN-D4": 94.2, "LC-ωPBE-D3(BJ)": 175.2, "CCSD(T)": 140.0, "ωB97M-V in C-PCM": 146.2}}, "net_reaction": {"about": "That bond's reaction with the neutral reagent, between separate molecules in the continuum with no explicit water, each at 1 mol/L but for water, which is pure. The path's own products may differ from these, as by taking up water. Against eight measured equilibria, ωB97M-V's net reactions are 28 kJ/mol (109%) too favourable for the four in which HF replaces a borate's OH, and 6 (47%) off on average for the rest.", "smiles": "OO + [SiH4] >> O + O[SiH3]", "free_energy_at_25_C_kJ_per_mol": {"ωB97M-V": -412.6, "PBE0-D3(BJ)": -406.2, "r²SCAN-D4": -408.1, "LC-ωPBE-D3(BJ)": -413.0, "CCSD(T)": -425.0, "ωB97M-V in C-PCM": -410.1}, "energy_without_thermal_terms_by_ωB97M-V_kJ_per_mol": -430.5}, "other_saddles_or_held_points": {"about": "These are the structures' own B3LYP-D4 energies, with no thermal terms, above the reactants' complex. None is on the paths above.", "list": [{"between": ["the reactants' complex", "the products' complex"], "is_a_saddle": true, "energy_kJ_per_mol": 117.0, "changing_bonds_ang": ["Si–H 1.64", "H–O 4.79", "O–O 1.73"]}]}, "starts_in_the_search": 7759, "series": ["Si–H, with H or SiH₃ on the centre, in which what changes is the number of SiH₃ groups on the centre", "Si–H, with H or GeH₃ on the centre, in which what changes is the number of GeH₃ groups on the centre", "Si–H, with H or OH on the centre, in which what changes is the number of OH groups on the centre", "Si–H, with H or F on the centre, in which what changes is the number of F groups on the centre", "Si–H, with H or NH₂ on the centre, in which what changes is the number of NH₂ groups on the centre", "Si–H, with H or CH₃ on the centre, in which what changes is the number of CH₃ groups on the centre", "SiH₃–H with each etchant"], "structures_ang": {"the separate cluster": ["Si 0.000 0.000 0.000", "H 0.096 1.354 0.601", "H 1.251 -0.303 -0.740", "H -0.196 -1.005 1.074", "H -1.151 -0.045 -0.936"], "the reactants' complex": ["Si -0.949 1.872 1.433", "H -2.157 1.028 1.252", "O -0.612 -0.856 -2.413", "O -0.801 0.452 -1.826", "F 0.022 -2.245 -0.389", "O 2.142 -0.943 0.290", "O -1.805 -2.154 1.468", "O 1.772 1.154 -1.404", "H 0.252 1.009 1.529", "H -0.812 2.803 0.287", "H -1.090 2.656 2.685", "H -0.387 -1.431 -1.611", "H 1.320 -1.473 0.070", "H 2.332 1.010 -2.182", "H 1.991 -0.608 1.187", "H -2.229 -1.288 1.379", "H -1.111 -2.170 0.753", "H 0.136 0.779 -1.723", "H 1.989 0.406 -0.786"], "saddle 1": ["Si -1.104 -2.025 -1.525", "H -1.450 -2.293 -0.103", "O 0.462 0.624 -1.332", "O -0.180 -0.316 -0.424", "F -0.214 2.704 1.899", "O 1.763 -0.972 1.267", "O -1.669 1.123 0.928", "O 2.043 1.770 0.663", "H 0.303 -2.237 -1.951", "H -1.836 -0.934 -2.217", "H -1.761 -3.235 -2.181", "H 1.071 1.112 -0.724", "H -1.055 0.480 0.316", "H 2.399 -1.543 0.810", "H 1.021 -0.825 0.610", "H -0.915 1.987 1.444", "H -2.300 1.561 0.336", "H 2.124 0.858 1.017", "H 1.299 2.163 1.170"], "intermediate 1": ["Si -1.025 -1.932 -1.495", "H -1.411 -2.268 -0.090", "O 0.436 0.585 -1.367", "O -0.209 -0.366 -0.471", "F -0.203 2.736 1.887", "O 1.724 -0.986 1.283", "O -1.702 1.120 0.965", "O 2.044 1.719 0.603", "H 0.362 -2.201 -1.973", "H -1.805 -0.907 -2.249", "H -1.680 -3.169 -2.151", "H 1.047 1.059 -0.749", "H -1.141 0.497 0.362", "H 2.362 -1.577 0.856", "H 0.993 -0.865 0.614", "H -0.879 2.047 1.480", "H -2.357 1.541 0.388", "H 2.107 0.815 0.984", "H 1.337 2.152 1.122"], "saddle 2": ["Si -2.466 -0.714 0.798", "H -1.357 -1.404 1.734", "O -0.603 -0.293 -1.416", "O -0.849 -0.863 0.100", "F 1.482 -1.247 -1.948", "O 0.006 2.231 -0.693", "O 3.280 -0.238 -0.224", "O 1.164 0.741 1.294", "H -2.819 0.359 1.792", "H -3.461 -1.833 0.977", "H -3.045 -0.089 -0.459", "H 0.499 -0.797 -1.690", "H 0.466 1.875 0.108", "H 1.977 0.419 0.839", "H -0.749 2.735 -0.352", "H 2.682 -0.665 -0.882", "H 3.753 -0.971 0.199", "H 0.482 0.081 1.041", "H -0.442 0.674 -1.219"], "the products' complex": ["Si 0.791 0.972 2.328", "H -2.462 -0.494 1.064", "O -0.125 -2.502 -0.025", "O -2.248 -0.665 0.134", "F -1.028 1.459 -0.756", "O 0.991 1.218 0.711", "O 1.840 -0.761 -1.092", "O 0.015 0.375 -2.888", "H 2.135 0.713 2.898", "H 0.199 2.165 2.990", "H -0.091 -0.192 2.601", "H -0.881 -1.877 0.053", "H 1.700 -0.082 -0.396", "H 0.601 -1.951 -0.395", "H 0.165 1.354 0.130", "H 1.277 -0.433 -1.831", "H -1.820 0.176 -0.190", "H -0.443 0.804 -2.112", "H -0.618 -0.277 -3.225"], "saddle 3": ["Si -1.732 0.709 1.619", "H -3.187 0.816 1.174", "O 2.225 0.371 -0.308", "O 2.183 1.343 0.760", "F 0.374 0.550 2.264", "O 0.288 1.144 -2.006", "O 0.989 -2.088 0.056", "O -0.975 -1.271 -1.697", "H -1.102 1.586 0.603", "H -1.855 1.251 2.995", "H -1.539 -0.754 1.483", "H 1.593 -2.755 -0.304", "H 1.432 0.998 1.369", "H -0.251 1.802 -1.540", "H 1.547 0.716 -0.957", "H 1.497 -1.243 0.030", "H -0.947 -1.816 -2.498", "H -0.300 -1.666 -1.091", "H -0.239 0.306 -1.952"], "intermediate 2": ["Si -1.658 0.804 1.632", "H -3.138 0.976 1.215", "O 2.221 0.350 -0.351", "O 2.220 1.294 0.740", "F 0.232 0.590 2.161", "O 0.157 1.150 -1.864", "O 1.019 -2.121 0.045", "O -0.908 -1.377 -1.781", "H -1.126 1.803 0.658", "H -1.856 1.221 3.050", "H -1.582 -0.647 1.307", "H 1.640 -2.795 -0.272", "H 1.435 0.999 1.302", "H -0.373 1.669 -1.237", "H 1.505 0.702 -0.957", "H 1.521 -1.273 0.005", "H -0.776 -1.862 -2.609", "H -0.240 -1.751 -1.153", "H -0.294 0.268 -1.893"], "saddle 4": ["Si -2.198 0.727 0.199", "H -0.659 1.278 -0.017", "O 2.588 1.382 -0.823", "O 0.949 1.376 -0.394", "F -3.845 0.143 0.429", "O 0.482 -0.860 -1.872", "O 1.434 -0.156 1.856", "O 0.991 -2.412 0.334", "H -1.654 -0.295 1.144", "H -2.256 0.427 -1.266", "H -2.565 2.089 0.700", "H -0.463 -0.915 -2.085", "H 0.723 0.603 -0.986", "H 1.227 0.471 1.121", "H 0.613 -1.499 -1.127", "H 2.579 2.206 -1.337", "H 0.716 -0.035 2.495", "H 1.135 -1.659 0.960", "H 0.204 -2.868 0.668"]}, "run_times": ["search by a learned potential (OrbMol-v2) plus a model of solvation, 2 runs (14 to 19 atoms): 355 to 1,126 s each on 16 vCPUs (AMD EPYC).", "convergence of saddles, with the descents to their ends, by B3LYP-D4 in C-PCM water, in PySCF, 5 runs (19 atoms): 375 to 1,273 s each on 4 vCPUs (AMD EPYC, Intel Xeon).", "relaxation of the lowest candidates by B3LYP-D4 in C-PCM water, in PySCF, 9 runs (3 to 19 atoms): 15 to 365 s each on 4 vCPUs (AMD EPYC).", "vibrations by B3LYP-D4 in C-PCM water, in PySCF, 8 runs (19 atoms): 166 to 279 s each on 16 vCPUs (AMD EPYC).", "def2-TZVPD single points in PySCF, in four functionals in SMD water, and in ωB97M-V also in C-PCM and a vacuum, 14 runs (3 to 19 atoms): 18 to 600 s each on 4 vCPUs (AMD EPYC, Intel Xeon).", "search by a learned potential (OrbMol-v2) plus a model of solvation, 4 runs (3 to 6 atoms): 10 to 60 s each on 4 vCPUs (AMD EPYC).", "vibrations by B3LYP-D4 in C-PCM water, in PySCF, 5 runs (3 to 14 atoms): 7 to 247 s each on 4 vCPUs (AMD EPYC)."]}